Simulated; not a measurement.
{"formula": "CaPt2", "space_group": "Fd-3m", "property": "phonon-limited electrical resistivity", "method": {"name": "Harmonic phonons and their coupling to the electrons by linear response in r²SCAN, without spin–orbit coupling, and then the Boltzmann equation, whose result our own script scales to the converged plasma energy", "program": "dft", "known_error": "In our tests it gave 0.35 to 1.6 times the measured resistivities of 37 compounds, and typically 0.85 times."}, "notes": ["The mesh of phonons stands for a supercell 13 Å wide. The electrons' smearing of 0.4 eV, with which the phonons were calculated, can hide a weak charge-density wave. For the sums over the Fermi surface, the phonons and their coupling were interpolated onto a much denser mesh.", "The wire is a square one along an edge of the cubic cell, whose walls scatter every electron diffusely. Wires in other directions may differ: in our two tests on cubic metals, they gave up to 7% more in NiAl, and about twice as much in ReO₃.", "Spin–orbit coupling is left out, which may matter with Pt.", "In our tests on 20 superconductors, λ in r²SCAN was typically 1.5 times the value inferred from experiment."], "caution": "Some of these results are doubtful; see the notes after them.", "structure": {"origin_choice": 2, "cell": {"a": 7.652}, "sites": [["Ca", "8a", 0.125, 0.125, 0.125], ["Pt", "16d", 0.5, 0.5, 0.5]], "relaxed_in": "r²SCAN", "starting_structure": "a calculated one from the Materials Project"}, "values": {"resistivity_300K_microohm_cm": 25, "resistivity_rise_300K_percent_per_K": 0.35, "resistivity_77K_microohm_cm": 5.0, "resistivity_of_8nm_wire_along_best_of_three_axes_300K_microohm_cm": 41, "current_weighted_mean_free_path_300K_nm": 5.2, "drude_lifetime_300K_fs": 8.2, "electronic_thermal_conductivity_by_wiedemann_franz_300K_W_per_m_K": 30, "plasma_energy_eV": 4.9, "root_mean_square_fermi_speed_1e6_m_per_s": 0.49, "states_of_both_spins_at_fermi_level_per_eV_per_atom": 0.72, "electron_phonon_coupling_lambda": 0.5, "transport_electron_phonon_coupling": 0.52, "phonon_energy_below_which_half_of_the_transport_coupling_lies_meV": 9.7, "phonon_energy_below_which_half_of_the_resistivity_at_77K_lies_meV": 9.5}, "ground_state": {"method": "r²SCAN", "program": "dft", "energy_above_hull_meV_per_atom": 0, "magnetic_order": "none"}, "notes_on_the_results": {"notes": ["The density of states is averaged over much less than 0.1 eV, and a mean over that range differs from it.", "In μΩ cm, the resistivity is 1207 times the transport coupling, λ_tr, over the square of the plasma energy in eV, times 0.98 for how fully 300 K excites the phonons, and times 0.97 for the rest: the current favours the states that scatter least, and the bands change within kT of the Fermi level. The rise with temperature and the value at 77 K are by Ziman's formula, which at 77 K lay 10 to 80% above the full Boltzmann equation in our tests.", "The mean free path isn't scaled to the converged plasma energy, and its convergence with the mesh for the Fermi surface wasn't checked. With an eighth of the points on the mesh for the Fermi surface, the resistivity comes out 1% lower, and the wire's differs by 1%. The full mesh's density of states is within 3% of the converged one. The phonons' own mesh wasn't refined. At q = (0.5, 0.5, 0.5) in the reciprocal axes of the cell that is given, where a distortion would double the primitive cell, the phonons are merely interpolated, so an instability there could be missed."]}, "run_times": {"this_property": ["r²SCAN single point, 2 runs (6 atoms): 5 s (5×5×5 k-mesh) and 11 s (9×9×9 k-mesh) on 4 vCPUs (Intel Xeon).", "r²SCAN relaxation (6 atoms, 7×7×7 k-mesh, 2 steps): 8 s on 4 vCPUs (Intel Xeon).", "r²SCAN DFPT electron–phonon coupling with its ground state, Boltzmann resistivity and Eliashberg equations (6 atoms, 432 k-points, 16-point q-mesh, 8,192-point fine k- and q-mesh): 14 min on 16 vCPUs (AMD EPYC).", "Together these used 3.8 vCPU-hours."]}}